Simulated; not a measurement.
{"formula": "MgAg2Zn", "space_group": "Fm-3m", "property": "surface energy and work function", "of": {"face": "(1 1 1)", "termination": "half a plane of Mg, with Ag at 0.93 Å beneath it as cut"}, "method": {"name": "r²SCAN on a slab", "program": "dft", "known_error": "In our r²SCAN tests, work functions were 0.2 eV too low on average and up to 0.7 (37 faces of 16 crystals), and five elements' mean surface energies within 21% of measurement; compounds' are untested."}, "notes": ["The surface stress is rough: in our test on one face of a metal, it went from 0.8 to 1.9 N/m with the mesh and the thickness.", "The cut leaves half of one plane on each side, and a face that ends in a whole plane can have very different values.", "The cut breaks 22.4 Mg–Ag (2.78 Å), 16.8 Ag–Ag (3.21 Å), 16.8 Mg–Zn (3.21 Å) and 11.2 Ag–Zn (2.78 Å) bonds per nm², for the two new faces together.", "The slab is bare and stoichiometric. A learned potential (PET-OMat) chose its cut and starting positions, from which r²SCAN relaxed it, with its middle held. A reconstruction may have been missed, and no other thickness was tried."], "values": {"surface_energy_J_per_m2": 1.17, "work_function_eV": 3.65, "tensile_surface_stress_averaged_over_directions_N_per_m": 1.0, "outer_atoms_move_out_from_slab_middle_A": {"Mg": -0.19}}, "structure": {"cell": {"a": 6.421}, "sites": [["Mg", "4a", 0, 0, 0], ["Ag", "8c", 0.25, 0.25, 0.25], ["Zn", "4b", 0.5, 0.5, 0.5]], "relaxed_in": "r²SCAN", "starting_structure": "a measured one from the Crystallography Open Database", "slab": {"atoms": 32, "thickness_A": 14.8, "surface_cell": {"a": 4.54, "b": 7.86, "gamma": 90.0}}}, "ground_state": {"method": "r²SCAN", "program": "dft", "energy_above_hull_meV_per_atom": 4, "magnetic_order": "none"}, "notes_on_the_results": {"notes": ["Another cut of this face gives 1.11 J/m², as the mean of its two sides."]}, "run_times": {"this_property": ["The learned potential PET-OMat, first guess at the structure, which DFT may not use (4 atoms): 7 s on 4 vCPUs (AMD EPYC).", "The learned potential PET-OMat, screening and relaxations of candidate slabs, 3 runs (at most 112 atoms): from 25 s (1 face) to 79 s (8 faces) on 16 vCPUs, summing to 2.4 min.", "r²SCAN relaxation in a fixed cell, 7 runs (cell with vacuum): from 12 s (16 atoms, 64 k-points, 4 steps) to 88 s (40 atoms, 32 k-points, 6 steps) on 16 vCPUs (AMD EPYC), summing to 5.0 min.", "r²SCAN single point, 6 runs (cell with vacuum): from 27 s (20 atoms, 144 k-points) to 79 s (32 atoms, 84 k-points) on 16 vCPUs (AMD EPYC), summing to 5.3 min.", "r²SCAN single point, 6 runs: from 28 s (4 atoms, 2,592 k-points) to 1.7 min (8 atoms, 1,512 k-points) on 4 vCPUs (AMD EPYC), summing to 5.9 min.", "Together these used 3.8 vCPU-hours.", "These runs were for 7 cuts of its faces together."]}}